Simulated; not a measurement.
{"formula": "C12H9Br2O4P", "space_group": "Pc", "property": "effective masses", "method": {"name": "r²SCAN+rVV10 without spin–orbit coupling or phonons, as the bare bands' conductivity masses, averaged over each edge's carriers at 300 K", "program": "The DFT code and BoltzTraP2 26.3.1"}, "notes": ["A carrier's mass is the harmonic mean over directions.", "The distance to the next band is the least at one k-point, among the states within 0.1 eV of the edge.", "Values are capped at 50 mₑ. A heavier mass is only rough, and the interpolation's noise can make it far too light.", "Coordinates of k are in the reciprocal axes of the conventional cell.", "The remaining notes are on the crystal's structure and ground state.", "The gap in r²SCAN+rVV10 is typically 20 to 30% too narrow, by our tests."], "caution": "Some of these results are doubtful; see the notes after them.", "structure": {"cell": {"a": 11.548, "b": 4.662, "c": 12.778, "beta": 109.63}, "sites": [["C", "2a", 0, 0.0091, 0], ["C", "2a", 0.0387, 0.1637, 0.0988], ["C", "2a", 0.2897, 0.1006, 0.3839], ["C", "2a", 0.3309, 0.0347, 0.8062], ["C", "2a", 0.3611, 0.3131, 0.4512], ["C", "2a", 0.4419, 0.0447, 0.2945], ["C", "2a", 0.473, 0.3905, 0.4407], ["C", "2a", 0.5133, 0.2578, 0.3619], ["C", "2a", 0.8019, 0.2374, 0.9485], ["C", "2a", 0.8403, 0.3899, 0.0474], ["C", "2a", 0.8818, 0.0449, 0.9251], ["C", "2a", 0.9583, 0.3523, 0.1229], ["H", "2a", 0.0621, 0.1438, 0.4829], ["H", "2a", 0.1302, 0.135, 0.1581], ["H", "2a", 0.2029, 0.0408, 0.3926], ["H", "2a", 0.2759, 0.2042, 0.7551], ["H", "2a", 0.4732, 0.0607, 0.7335], ["H", "2a", 0.6001, 0.321, 0.3536], ["H", "2a", 0.6537, 0.0621, 0.6709], ["H", "2a", 0.7095, 0.2677, 0.8908], ["H", "2a", 0.8512, 0.0766, 0.3484], ["P", "2a", 0.6561, 0.4711, 0.1145], ["O", "2a", 0.5425, 0.3919, 0.0072], ["O", "2a", 0.6201, 0.2756, 0.6716], ["O", "2a", 0.6939, 0.2093, 0.1831], ["O", "2a", 0.7617, 0.4144, 0.5715], ["Br", "2a", 0.006, 0.4508, 0.7604], ["Br", "2a", 0.3055, 0.4989, 0.5571]], "relaxed_in": "r²SCAN+rVV10", "starting_structure": "a measured one from the Crystallography Open Database"}, "values": {"electron_mass_mₑ": 8.0, "electron_masses_by_direction_mₑ": {"at 4° from c": 6.0, "along b": 6.2, "at 4° from the normal to the bc plane": 21}, "electron_density_of_states_mass_mₑ": 9.2, "effective_density_of_conduction_states_at_300_K_per_cm3": 7e+20, "conduction_bottom_at": "Γ", "distance_to_the_next_conduction_band_eV": 0.0, "hole_mass_mₑ": 5.3, "hole_masses_by_direction_mₑ": {"along b": 2.1, "at 2° from c": 11, "at 2° from the normal to the bc plane": "over 50"}, "hole_density_of_states_mass_mₑ": 5.7, "effective_density_of_valence_states_at_300_K_per_cm3": 3.4e+20, "valence_top_at": "zone-boundary point k = (0, 0.5, 0)", "distance_to_the_next_valence_band_eV": 0.0}, "ground_state": {"method": "r²SCAN+rVV10", "program": "dft", "energy_above_hull_meV_per_atom": 205, "magnetic_order": "none"}, "notes_on_the_results": {"notes": ["The conduction band comes within 0.02 eV of its bottom at the zone-boundary point k = (0, 0.5, 0) too.", "Holes, whose edge lies at the zone-boundary point k = (0, 0.5, 0): 2.12 mₑ along b, 11.0 at 2° from c and 110 at 2° from the normal to the bc plane, with a harmonic mean of 5.26. Their density-of-states mass, with all bands and valleys, is 5.66 mₑ. At the edge's own wavevector, the next band lies 0.05 eV lower. Among the states within 0.1 eV of the edge, that vertical distance falls to zero.", "HSE06 puts a band edge in another valley, so the masses may differ from these.", "The remaining notes are on the crystal's structure and ground state.", "Its volume ends 5% smaller than in the measured structure from which it began. The calculation leaves out thermal and zero-point expansion."], "on_the_method": {"known_error": "We have no test on bands as narrow as its electrons' and holes', whose masses depend strongly on the functional, and whose real carriers often hop as small polarons."}}, "run_times": {"this_property": ["r²SCAN+rVV10 single point with band energies, 6 runs (56 atoms, 16 k-points): from 11 s (bands at 1 k-point) to 2.5 min (bands at 320 k-points) on 16 vCPUs, summing to 8.4 min.", "BoltzTraP2, band interpolation and Boltzmann transport (56 atoms, 13 bands, 460 irreducible k-points): 4 s on 4 vCPUs (Intel Xeon).", "Together these used 2.3 vCPU-hours."]}}